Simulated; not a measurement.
{"series": "Binding of C₂H₃N₃, to give Mn(II) with n × 1,2,4-triazole, at a net charge of +2", "what_changes": "the number of ligands, n", "about": "These values are gathered from the members' own records, and the series may have further members that aren't given here. A pair of members is compared in the methods that have both. The methods disagree on it if two put it in opposite orders, each by more than any stated margin, and it's otherwise too close to tell if one is within that margin. Signs are counted likewise. A percentage is null where the mean size is within the margin. Agreement between methods doesn't show that they're right.", "quantities": [{"quantity": "log₁₀ K of binding, with 12 outer waters", "methods_and_checks": ["Single points in def2-TZVPD and SMD water, with any CCSD(T) in a local approximation (DLPNO) and near its basis limit, on B3LYP-D4's structures and vibrations of the lowest forms that a learned potential proposed, at 25 °C. Any CCSD(T) has ωB97M-V's outer waters. All methods share their arrangements, which scatter by about 6 kJ/mol a solute, so small differences between members may be chance. Against 553 binding constants that were measured, or follow from measured constants, ωB97M-V's values with 12 outer waters were 2.5 powers of ten off on average (50% of their mean size), with a mean error of +1.8. The other methods' average misses were: PBE0-D3(BJ) 3.3, r²SCAN-D4 2.9, CCSD(T) 2.5 (on 131). Between like-charged cases that differ only in the ion or the ligand, the 2741 changes were off by 67% of their measured mean size, and 92% of the 1754 of a power of ten or more had the right sign. Within one oxidation state, the 2708 changes were off by 67% of their measured mean size, and 92% of the 1736 of a power of ten or more had the right sign. The check of ωB97M-V, whose marks were 2 powers of ten, 50% and 85%, was missed."], "members": [{"member": "n = 1", "note": "[Mn(H₂O)₆]²⁺ + C₂H₃N₃ ⇌ [Mn(C₂H₃N₃)(H₂O)₅]²⁺ + H₂O.", "ωB97M-V": 2.4, "PBE0-D3(BJ)": 2.7, "r²SCAN-D4": 2.6}, {"member": "n = 2", "note": "[Mn(C₂H₃N₃)(H₂O)₅]²⁺ + C₂H₃N₃ ⇌ [Mn(C₂H₃N₃)₂(H₂O)₄]²⁺ + H₂O.", "ωB97M-V": 1.0, "PBE0-D3(BJ)": -0.2, "r²SCAN-D4": 0.2}], "agreement": {"margin": 0.5, "all methods": {"on_each_member's_sign": {"agree": 1, "disagree": 0, "too_close_to_tell": 1}, "on_each_pair's_order": {"agree": 1, "disagree": 0}}, "PBE0-D3(BJ) against ωB97M-V": {"on_each_member's_sign": {"agree": 1, "disagree": 0, "too_close_to_tell": 1}, "on_each_pair's_order": {"agree": 1, "disagree": 0}, "mean_difference": -0.45, "mean_absolute_difference_as_percent_of_the_mean_size": 44.1, "mean_absolute_difference_in_changes_between_members_as_percent_of_their_mean_size": 107.1}, "r²SCAN-D4 against ωB97M-V": {"on_each_member's_sign": {"agree": 1, "disagree": 0, "too_close_to_tell": 1}, "on_each_pair's_order": {"agree": 1, "disagree": 0}, "mean_difference": -0.3, "mean_absolute_difference_as_percent_of_the_mean_size": 29.4, "mean_absolute_difference_in_changes_between_members_as_percent_of_their_mean_size": 71.4}}}, {"quantity": "log₁₀ K of binding, with no outer waters", "methods_and_checks": ["Single points in def2-TZVPD and SMD water, with any CCSD(T) in a local approximation (DLPNO) and near its basis limit, on B3LYP-D4's structures and vibrations of the lowest forms that a learned potential proposed, at 25 °C. Each species' form was chosen by ωB97M-V, allowing for outer waters, and so needn't be its lowest without them, or in another method. Against 553 binding constants that were measured, or follow from measured constants, ωB97M-V's values with no outer waters were 9.3 powers of ten off on average (185% of their mean size), with a mean error of +9.3. The other methods' average misses were: PBE0-D3(BJ) 10.0, r²SCAN-D4 10.1, LC-ωPBE-D3(BJ) 10.4, CCSD(T) 9.1 (on 188). Between like-charged cases that differ only in the ion or the ligand, the 2741 changes were off by 121% of their measured mean size, and 93% of the 1754 of a power of ten or more had the right sign. Within one oxidation state, the 2708 changes were off by 120% of their measured mean size, and 93% of the 1736 of a power of ten or more had the right sign. The check of ωB97M-V, whose marks were 2 powers of ten, 50% and 85%, was missed."], "members": [{"member": "n = 1", "note": "[Mn(H₂O)₆]²⁺ + C₂H₃N₃ ⇌ [Mn(C₂H₃N₃)(H₂O)₅]²⁺ + H₂O.", "ωB97M-V": -0.2, "PBE0-D3(BJ)": 0.4, "r²SCAN-D4": -0.2, "LC-ωPBE-D3(BJ)": 0.6}, {"member": "n = 2", "note": "[Mn(C₂H₃N₃)(H₂O)₅]²⁺ + C₂H₃N₃ ⇌ [Mn(C₂H₃N₃)₂(H₂O)₄]²⁺ + H₂O.", "ωB97M-V": -0.2, "PBE0-D3(BJ)": 0.1, "r²SCAN-D4": -0.5, "LC-ωPBE-D3(BJ)": 0.7}], "agreement": {"margin": 0.5, "all methods": {"on_each_member's_sign": {"agree": 0, "disagree": 0, "too_close_to_tell": 2}, "on_each_pair's_order": {"agree": 0, "disagree": 0, "too_close_to_tell": 1}}, "PBE0-D3(BJ) against ωB97M-V": {"on_each_member's_sign": {"agree": 0, "disagree": 0, "too_close_to_tell": 2}, "on_each_pair's_order": {"agree": 0, "disagree": 0, "too_close_to_tell": 1}, "mean_difference": 0.45, "mean_absolute_difference_as_percent_of_the_mean_size": null, "mean_absolute_difference_in_changes_between_members_as_percent_of_their_mean_size": null}, "r²SCAN-D4 against ωB97M-V": {"on_each_member's_sign": {"agree": 0, "disagree": 0, "too_close_to_tell": 2}, "on_each_pair's_order": {"agree": 0, "disagree": 0, "too_close_to_tell": 1}, "mean_difference": -0.15, "mean_absolute_difference_as_percent_of_the_mean_size": null, "mean_absolute_difference_in_changes_between_members_as_percent_of_their_mean_size": null}, "LC-ωPBE-D3(BJ) against ωB97M-V": {"on_each_member's_sign": {"agree": 0, "disagree": 0, "too_close_to_tell": 2}, "on_each_pair's_order": {"agree": 0, "disagree": 0, "too_close_to_tell": 1}, "mean_difference": 0.85, "mean_absolute_difference_as_percent_of_the_mean_size": null, "mean_absolute_difference_in_changes_between_members_as_percent_of_their_mean_size": null}}}, {"quantity": "the product's shortest bond from the centre to that ligand, in Å", "methods_and_checks": ["B3LYP-D4 in C-PCM water, with no outer waters. Each species' form was chosen by ωB97M-V, allowing for outer waters, and so needn't be its lowest without them, or in another method."], "members": [{"member": "n = 1", "note": "In [Mn(C₂H₃N₃)(H₂O)₅]²⁺.", "B3LYP-D4": 2.209}, {"member": "n = 2", "note": "In [Mn(C₂H₃N₃)₂(H₂O)₄]²⁺.", "B3LYP-D4": 2.212}]}]}